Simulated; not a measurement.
{"formula": "La2Ni4ZnSi3", "space_group": "P-4m2", "property": "orbital make-up of the electronic states", "method": {"name": "r²SCAN, with Löwdin's projections of the states", "program": "our DFT code", "known_error": "In our tests on 61 crystals, our DFT code and VASP agreed within 0.05 eV on a centre and 1 point on a share nine times in ten, but another choice of orbitals often changes a share by 10 to 60% of itself, and typically moves a centre by 0.1 eV, or by 0.3 for an early metal's d and 0.7 for a metal's p."}, "notes": ["Our DFT code projects the states on free atoms' orbitals, made orthogonal by Löwdin's method, and our own script averages over energy, so counts and shares are approximate.", "A shell's centre is the mean energy of the middle 80% of its filled states, over all its element's atoms, and its marks are the means around their 10% and 90% points. Its count includes its share of the bonds, so a formally empty shell has one too.", "In our tests against measurement (in arXiv:1505.05245 and arXiv:2007.11150), r²SCAN put the d states of Zn and Cd 1.6 to 3.2 eV too high.", "Energies are from the Fermi level, and states are counted down to −12 eV, or −17 for La 5d, Zn 3d and Si 3p. A shell may have gaps between its marks, so its centre is a mean and needn't be a level. Weight in a distant band can pull a mark far out, and the centre too.", "Densities of states are of both spins, and are converged to about 5%, except beside narrow peaks and in dips. Those at the Fermi level are averaged over about 0.1 eV, so beside a steep edge they take in its tail.", "The rest of the states lies in shells that aren't named, such as most elements' outer s, or in no orbital, as between the atoms. Most metals' empty p shells aren't projected on, so their neighbours' counts and shares take in part of that weight.", "The d shell of La is wide enough to take in part of the neighbours' states, so its weight in the filled states and at the Fermi level can be too high.", "The f shell of La is empty in the free atom, so its count is mixed in from other states, and its weight in the filled states and at the Fermi level depends much on the projection."], "values": {"filled_shells": {"La 5d": {"electrons_per_atom": 2.4, "centre_eV": -2.83, "lower_mark_eV": -7.6, "upper_mark_eV": -0.4}, "La 4f": {"electrons_per_atom": 0.2, "centre_eV": -1.91, "lower_mark_eV": -5.0, "upper_mark_eV": -0.3}, "Ni 3d": {"electrons_per_atom": 8.9, "centre_eV": -2.04, "lower_mark_eV": -3.4, "upper_mark_eV": -0.9}, "Zn 3d": {"electrons_per_atom": 9.9, "centre_eV": -7.49, "lower_mark_eV": -7.6, "upper_mark_eV": -7.2}, "Si 3p": {"electrons_per_atom": 3.1, "centre_eV": -3.1, "lower_mark_eV": -6.2, "upper_mark_eV": -0.6}}, "states_at_the_fermi_level_per_eV_per_atom": 0.55, "mean_states_per_eV_per_atom_in_ranges_from_the_fermi_level": {"−1.5 to 0 eV": 0.76, "−0.3 to 0 eV": 0.64, "0 to 0.3 eV": 0.67, "0 to 1.5 eV": 0.44}, "shares_at_the_fermi_level_percent": {"Ni 3d": 39, "Si 3p": 23, "La 5d": 23, "La 4f": 3, "the rest": 12}, "states_at_the_fermi_level_per_eV_per_atom_of_its_element": {"La 5d": 0.62, "La 4f": 0.075, "Ni 3d": 0.54, "Zn 3d": 0.013, "Si 3p": 0.43}}, "structure": {"cell": {"a": 4.121, "c": 9.591}, "sites": [["La", "2g", 0, 0.5, 0.2486], ["Ni", "1a", 0, 0, 0], ["Ni", "1b", 0.5, 0.5, 0], ["Ni", "2g", 0, 0.5, 0.6294], ["Zn", "1c", 0.5, 0.5, 0.5], ["Si", "1d", 0, 0, 0.5], ["Si", "2g", 0, 0.5, 0.8794]], "relaxed_in": "r²SCAN", "starting_structure": "a calculated one from the Alexandria database"}, "ground_state": {"method": "r²SCAN", "program": "our DFT code", "energy_above_hull_meV_per_atom": 6, "magnetic_order": "none"}, "notes_on_the_results": {"notes": ["Within 1.5 eV of the Fermi level the density of states, per eV and atom and averaged over about 0.1 eV, is highest (1.41) at the lower end of that range. Within 1.5 eV of the Fermi level it is lowest (0.27) at the upper end of that range."]}, "run_times": {"this_property": ["Our DFT code, r²SCAN single point with density of states (10 atoms, 324 k-points, 1,792-point k-mesh for the density of states): 27 s on 16 vCPUs (AMD EPYC)."]}}